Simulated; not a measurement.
{"formula": "YZnF6", "space_group": "Fm-3m", "property": "magnetocrystalline anisotropy and orbital moments", "method": {"name": "r²SCAN with spin–orbit coupling, by second variation with a local stand-in for r²SCAN's exchange–correlation kernel in the spins' response", "program": "dft", "known_error": "On 20 ferromagnetic metals in our tests, given their measured structures and orders, it had the measured easy direction for 15 and the anisotropy constant within a factor of two for 10, but another order can reverse its sign."}, "notes": ["These values belong to the calculated collinear order, which may well not be the real one, and another order would have others.", "The finest k-mesh has 343 points, with 84 empty bands and a smearing of 0.1 eV.", "By its cubic symmetry the crystal has no anisotropy of second order.", "The remaining notes are on the crystal's structure and ground state.", "Without a U, r²SCAN can turn an insulating oxide or halide with moments into a metal.", "r²SCAN can give a metal moments that are too large, or that the real one lacks, and can choose the wrong order."], "caution": "The crystal's structure or ground state is in some doubt; see the notes after the results.", "values": {"anisotropy_constant_MJ_per_m3": null}, "structure": {"cell": {"a": 8.16}, "sites": [["Y", "4a", 0, 0, 0], ["Zn", "4b", 0.5, 0.5, 0.5], ["F", "24e", 0.2646, 0, 0]], "relaxed_in": "r²SCAN", "starting_structure": "a calculated one from the Alexandria database"}, "ground_state": {"method": "r²SCAN", "program": "dft", "energy_above_hull_meV_per_atom": 154, "magnetic_order": "ferromagnetic", "kind_of_order_is_decided_in_this_method": false}, "notes_on_the_results": {"notes": ["None of the figures below is given as a value, since it is an oxide or a halide that comes out as a metal, which is often false and then spoils the anisotropy.", "Spin–orbit coupling is added to the collinear state by second variation. In r²SCAN the spin moments within atomic spheres are Zn 0.31, F 0.11 μB. The net spin moment gives μ₀M = 0.09 T.", "Orbital moments within atomic spheres, in second variation, with the spins along a, and positive where parallel to the atom's spin: Zn 0.025 μB.", "The remaining notes are on the crystal's structure and ground state.", "The magnetic order is undecided, since the lowest states are too close to rank with confidence.", "The Zn ions lie on a symmetry axis and, by a rough count from the net moment, may have their d level partly filled. Uniform strains that split it led to no clearly lower state, but no run started from a Jahn–Teller distortion that alternates from ion to ion. So r²SCAN could have missed a gap that needs such a distortion, or an order of the orbitals or charges."]}, "run_times": {"this_property": ["r²SCAN single point with force-theorem magnetic anisotropy (8 atoms, 7×7×7 k-mesh, spin-polarised): 30 s on 4 vCPUs (Intel Xeon)."]}}